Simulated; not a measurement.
{"formula": "CsCu2I3", "space_group": "Cmcm", "property": "relaxed structure and ground state", "method": {"name": "PBEsol", "program": "dft", "in_general": "The crystal is relaxed with density functional theory in a plane-wave PAW code, using PBEsol, a GGA functional, with spin. DFT starts from a learned potential's guess (PET-MAD or PET-OMat) where that lies near the starting structure, and from the starting structure too where the guess goes far. A few collinear magnetic orders are tried wherever a moment survives, and the relaxation keeps the starting symmetry unless such an order lowers it. All this is at 0 K, for perfectly ordered crystals, without zero-point energy, spin–orbit coupling, a Hubbard U or long-range dispersion forces.", "caveats": ["Spin–orbit coupling, which is left out, may narrow this gap. In our tests on 207 iodides, pooled over methods from PBE and r²SCAN to hybrids and G₀W₀, it took 0.2 eV off the gap in the median, and up to 0.5."]}, "values": {"volume_Å3_per_atom": 33.36, "density_g_per_cm3": 5.32, "formation_energy_eV_per_atom": -0.606, "band_gap_eV": 1.86, "least_direct_gap_eV": 1.86, "magnetic_order": "none"}, "structure": {"cell": {"a": 10.06, "b": 13.068, "c": 6.09}, "sites": [["Cs", "4c", 0, 0.1624, 0.25], ["Cu", "8e", 0.3705, 0, 0], ["I", "4c", 0, 0.6291, 0.25], ["I", "8g", 0.2229, 0.8844, 0.25]], "relaxed_in": "PBEsol", "starting_structure": "a measured one from the Crystallography Open Database", "before_relaxation": {"space_group": "Cmcm", "cell": {"a": 10.548, "b": 13.172, "c": 6.097}, "sites": [["Cs", "4c", 0, 0.1722, 0.25], ["Cu", "8e", 0.351, 0, 0], ["I", "4c", 0, 0.6204, 0.25], ["I", "8g", 0.217, 0.881, 0.25]]}}, "measured": ["Measured at an unlisted temperature: a = 10.548 Å, b = 13.172 Å and c = 6.097 Å (Jiang et al., RSC Advances, 2023; COD 7246302). The relaxed volume is 5.5% smaller. In the measured cell, the relaxed fractional coordinates put every atom within 0.21 Å of its measured place. One Cu atom's 3 nearest Cu in the measured crystal lie at a mean of 3.08 Å, and in the relaxed one the same atoms lie at a mean of 2.90 Å. Either the calculation or the measurement may be at fault, since published coordinates are often much less sure than the cell."], "notes_on_the_results": {"notes": ["Relaxed CsCu₂I₃: space group Cmcm, 12 atoms in the primitive cell, 33.36 Å³ per atom, 5.32 g/cm³", "Neighbours: Cs has 10 I at 3.83 to 4.27 Å [2 more I at 5.05 Å]. Cu has 3 Cu (1 at 2.61 and 2 at 3.04 Å) and 4 I (2 at 2.61 and 2 at 2.62 Å) [CuI₄ tetrahedron, angles 104 to 120°]. I1 has 4 Cu at 2.62 Å and 2 Cs at 4.09 Å. I2 has 2 Cu at 2.61 Å (71° apart) and 4 Cs (2 at 3.83, 1 at 4.02 and 1 at 4.27 Å).", "DFT ends in this structure both from the starting structure and from a learned potential's guess.", "Formation energy: −0.606 eV per atom, from bcc Cs (space group Im-3m), fcc Cu (space group Fm-3m) and solid I₂ (space group Cmce).", "Magnetism: no moments survive from a start with parallel spins.", "Band gap (PBEsol): 1.86 eV, direct, at Γ. Spin–orbit coupling, which is left out, may narrow this gap. In our tests on 207 iodides, pooled over methods from PBE and r²SCAN to hybrids and G₀W₀, it took 0.2 eV off the gap in the median, and up to 0.5."]}, "run_times": {"this_calculation": ["PBEsol single point, 3 runs (12 atoms): from 9 s (24 k-points, spin-polarised) to 10 s (90 k-points) on 4 vCPUs (AMD EPYC), summing to 28 s.", "PBEsol relaxation, 2 runs (12 atoms): 27 s (24 k-points, 7 steps) and 28 s (16 k-points, 8 steps) on 4 vCPUs (Intel Xeon).", "PBEsol single point with band energies, 2 runs (12 atoms, 24 k-points): 6 s (bands at 4 k-points) and 10 s (bands at 33 k-points) on 4 vCPUs (AMD EPYC).", "Together these used 6.6 vCPU-minutes."]}}